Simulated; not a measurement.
{"formula": "FeCl2", "space_group": "R-3m", "property": "relaxed structure and ground state", "method": {"name": "revPBE+D3", "program": "dft", "in_general": "The crystal is relaxed with density functional theory in a plane-wave PAW code, using revPBE+D3, with spin. That is revPBE, a GGA functional, with the D3(BJ) correction for dispersion forces. DFT starts from a learned potential's guess (PET-MAD or PET-OMat) where that lies near the starting structure, and from the starting structure too where the guess goes far. A few collinear magnetic orders are tried wherever a moment survives, and the relaxation keeps the starting symmetry unless such an order lowers it. All this is at 0 K, for perfectly ordered crystals, without zero-point energy, spin–orbit coupling or a Hubbard U.", "caveats": ["The ground state's runs didn't search the filling of the open d or f shell, so a state of lower energy, perhaps with a gap, may have been missed."]}, "caution": "Some of these results are doubtful; see the notes after them.", "values": {"volume_Å3_per_atom": 20.16, "density_g_per_cm3": 3.48, "formation_energy_eV_per_atom": -0.922, "band_gap_eV": 0.0, "magnetic_order": "antiferromagnetic", "net_spin_moment_μB_per_formula_unit": 0.0, "largest_atomic_spin_moment_μB": 3.48}, "structure": {"cell": {"a": 3.477, "c": 17.335}, "sites": [["Fe", "3a", 0, 0, 0], ["Cl", "6c", 0, 0, 0.2517]], "relaxed_in": "revPBE+D3", "starting_structure": "a calculated one from the Materials Project", "before_relaxation": {"space_group": "R-3m", "cell": {"a": 3.526, "c": 18.275}, "sites": [["Fe", "3a", 0, 0, 0], ["Cl", "6c", 0, 0, 0.2579]]}}, "notes_on_the_results": {"notes": ["Relaxed FeCl₂: space group R-3m, 3 atoms in the primitive cell, 20.16 Å³ per atom, 3.48 g/cm³", "Neighbours: Fe has 6 Cl at 2.46 Å [FeCl₆ octahedron]. Cl has 3 Fe at 2.46 Å. The shortest Fe–Fe distance is 3.48 Å.", "The strongest bonds, judged by their lengths, form layers, and the shortest contact between those is Cl–Cl at 3.57 Å.", "Formation energy: −0.922 eV per atom, from ferromagnetic bcc Fe (space group Im-3m) and Cl₂ molecules.", "D3's coefficients for Fe aren't steady in this crystal. As its lengths go from 85% to 102%, their change moves D3's energy by 169 meV per atom, by the program s-dftd3. In our tests of HSE06+D3, crystals in which it moved by over 8 meV per atom typically came out 2% larger in volume than in r²SCAN+rVV10, and others 3% smaller. So this cell and its energy may be false.", "Magnetism: undecided, since the lowest states are too close to rank with confidence. One has a net moment of 4.0 μB per formula unit, and the results here are for another, which is antiferromagnetic, with no net moment. Spins are parallel out to 6.02 Å, and opposed in all of the Fe–Fe pairs at 6.12 Å and in none at 6.95 Å. The spins form alternating (001) layers, 5.8 Å apart. The moments within atomic spheres, whose radii are about 0.4 of each atom's shortest bond and so grow with it, are Fe ±3.48, Cl ±0.16 μB.", "This is the lowest state found from 14 collinear starts. On the structure relaxed from parallel spins, rougher runs with fewer k-points give the states these energies in meV per Fe, by the share of Fe–Fe pairs that are opposed: this order (none at 3.48 Å and all at 6.13 Å), −3.8; none at 3.48 Å and half at 6.13 Å, −1.3; parallel, 0; 1/3 at 3.48 Å and 2/3 at 6.13 Å, +43. With each relaxed and with the full k-points, this state lies 3.3 meV per Fe below parallel spins. The list leaves out further states, from +43 up.", "The Fe ions lie on a symmetry axis with their d level partly filled. Uniform strains that split it led to no clearly lower state, but no run started from a Jahn–Teller distortion that alternates from ion to ion. So revPBE+D3 could have missed a gap that needs such a distortion, or an order of the orbitals or charges.", "Band gap (revPBE+D3): none, so it is a metal. The density of states at the Fermi level, averaged over about 0.1 eV, is 0.70 per eV per atom."], "on_the_method": {"caveats": ["D3's coefficients for Fe aren't steady in this crystal. As its lengths go from 85% to 102%, their change moves D3's energy by 169 meV per atom, by the program s-dftd3. In our tests of HSE06+D3, crystals in which it moved by over 8 meV per atom typically came out 2% larger in volume than in r²SCAN+rVV10, and others 3% smaller. So this cell and its energy may be false.", "D3's coefficients change steeply with this crystal's size, which may have given it a false cell, energy, modulus or magnetic order."]}}, "run_times": {"this_calculation": ["revPBE+D3 single point, 24 runs: from 1 s (3 atoms, 338 k-points, light settings) to 36 s (6 atoms, 128 k-points, spin-polarised, light settings) on 4 vCPUs, summing to 3.6 min.", "revPBE+D3 single point, 2 runs (spin-polarised, light settings): 24 s (6 atoms, 128 k-points) and 52 s (12 atoms, 400 k-points) on 16 vCPUs.", "revPBE+D3 relaxation, 5 runs (3 atoms): from 2 s (432 k-points, 2 steps) to 59 s (578 k-points, spin-polarised, 18 steps) on 4 vCPUs (AMD EPYC), summing to 88 s.", "revPBE+D3 relaxation, 4 runs (spin-polarised): from 14 s (3 atoms, 4,000 k-points, 5 steps) to 2.5 min (12 atoms, 162 k-points, 20 steps) on 16 vCPUs (AMD EPYC), summing to 4.1 min.", "revPBE+D3 single point with band energies (6 atoms, 2,000 k-points, bands at 208 k-points, spin-polarised): 11 s on 16 vCPUs (AMD EPYC).", "s-dftd3, D3 dispersion energies at several volumes (3 atoms): 1 s on 4 vCPUs (AMD EPYC).", "Together these used 1.8 vCPU-hours."]}}